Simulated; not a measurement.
{"formula": "Cu(C4H4N2)(SCN)", "space_group": "P2_1", "property": "electric field gradients and quadrupole couplings", "method": {"name": "r²SCAN+rVV10", "program": "dft", "known_error": "In our tests on 74 crystals, 83 quadrupole couplings of various elements lay typically 10% from the measured ones, and within 25% four times in five, though small ones can be far off."}, "notes": ["The gradients are for atoms at rest. Vzz is the tensor's principal value of largest size. A coupling is the size of eQVzz/h, for the isotope's tabulated quadrupole moment Q (Stone, IAEA, INDC(NDS)-0833, 2021). A site's number counts its element's sites in the structure's order.", "Our tests had no ²H, and no ¹⁴N in a molecule. Where water or a CH₃, NH₃ or NH₄ group turns, a measured coupling is an average, and can be far smaller.", "The remaining notes are on the crystal's structure and ground state.", "r²SCAN+rVV10 puts Cu's and Ag's filled d levels too high, so such a compound's gap is typically 0.6 to 1.1 eV too narrow, and can close."], "caution": "Some of these results are doubtful; see the notes after them.", "structure": {"cell": {"a": 3.695, "b": 10.457, "c": 8.198, "beta": 98.17}, "sites": [["Cu", "2a", 0.2016, 0, 0.0967], ["C", "2a", 0.1078, 0.8489, 0.5483], ["C", "2a", 0.194, 0.7192, 0.5462], ["C", "2a", 0.2881, 0.2895, 0.0848], ["C", "2a", 0.3052, 0.6728, 0.404], ["C", "2a", 0.3201, 0.7581, 0.2753], ["N", "2a", 0.1264, 0.928, 0.4229], ["N", "2a", 0.2335, 0.8818, 0.2854], ["N", "2a", 0.2443, 0.1789, 0.097], ["H", "2a", 0.019, 0.893, 0.6557], ["H", "2a", 0.1707, 0.6583, 0.6508], ["H", "2a", 0.3812, 0.5738, 0.3914], ["H", "2a", 0.403, 0.7285, 0.1595], ["S", "2a", 0.3452, 0.4447, 0.0697]], "relaxed_in": "r²SCAN+rVV10", "starting_structure": "a measured one from the Crystallography Open Database"}, "values": {"sites": {"Cu": {"Vzz_1e21_V_per_m2": -6.09, "asymmetry": 0.85, "Vzz_axis": "at 29° to its shortest bond (to N)", "isotope": "63Cu", "quadrupole_coupling_size_MHz": 32.4, "highest_NQR_line_MHz": 18.0}, "C1": {"Vzz_1e21_V_per_m2": 3.27, "asymmetry": 0.55}, "C2": {"Vzz_1e21_V_per_m2": 4.09, "asymmetry": 0.09}, "C3": {"Vzz_1e21_V_per_m2": -2.68, "asymmetry": 0.07}, "C4": {"Vzz_1e21_V_per_m2": 3.86, "asymmetry": 0.1}, "C5": {"Vzz_1e21_V_per_m2": 3.04, "asymmetry": 0.78}, "N1": {"Vzz_1e21_V_per_m2": -11.3, "asymmetry": 0.04, "isotope": "14N", "quadrupole_coupling_size_MHz": 5.58, "highest_NQR_line_MHz": 4.25}, "N2": {"Vzz_1e21_V_per_m2": -8.02, "asymmetry": 0.15, "isotope": "14N", "quadrupole_coupling_size_MHz": 3.96, "highest_NQR_line_MHz": 3.12}, "N3": {"Vzz_1e21_V_per_m2": -3.08, "asymmetry": 0.04, "isotope": "14N", "quadrupole_coupling_size_MHz": 1.52, "highest_NQR_line_MHz": 1.16}, "H1": {"Vzz_1e21_V_per_m2": 2.75, "asymmetry": 0.08, "isotope": "2H", "quadrupole_coupling_size_MHz": 0.19, "highest_NQR_line_MHz": 0.146}, "H2": {"Vzz_1e21_V_per_m2": 2.82, "asymmetry": 0.04, "isotope": "2H", "quadrupole_coupling_size_MHz": 0.195, "highest_NQR_line_MHz": 0.148}, "H3": {"Vzz_1e21_V_per_m2": 2.85, "asymmetry": 0.04, "isotope": "2H", "quadrupole_coupling_size_MHz": 0.197, "highest_NQR_line_MHz": 0.15}, "H4": {"Vzz_1e21_V_per_m2": 2.78, "asymmetry": 0.08, "isotope": "2H", "quadrupole_coupling_size_MHz": 0.192, "highest_NQR_line_MHz": 0.148}, "S": {"Vzz_1e21_V_per_m2": 21.3, "asymmetry": 0.13, "isotope": "33S", "quadrupole_coupling_size_MHz": 35.8, "highest_NQR_line_MHz": 17.9}}}, "ground_state": {"method": "r²SCAN+rVV10", "program": "dft", "energy_above_hull_meV_per_atom": 309, "magnetic_order": "none"}, "notes_on_the_results": {"notes": ["By Löwdin's projections, Cu's d orbitals hold 9.71 electrons, and dxy + dx²−y² − (dxz + dyz)/2 − dz² is +0.08, with z along the axis of Vzz. These counts move charge from anions to cations, so they compare only between sites with like neighbours, and to about 0.03 electron. A positive imbalance makes Vzz more positive, but uneven p orbitals, which aren't counted, often outweigh it.", "Where the asymmetry is near 1, Vzz's sign and axis say little.", "The remaining notes are on the crystal's structure and ground state.", "Its volume ends 7% smaller than in the measured structure from which it began. The calculation leaves out thermal and zero-point expansion."]}, "run_times": {"this_property": ["r²SCAN+rVV10 single point with electric field gradients (28 atoms, 120 k-points): 16 s on 16 vCPUs (AMD EPYC).", "r²SCAN+rVV10 single point (28 atoms, 120 k-points): 23 s on 16 vCPUs (AMD EPYC).", "Together these used 10 vCPU-minutes."]}}